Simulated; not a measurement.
{"formula": "Cr4GaGeC2", "space_group": "P-6m2", "property": "magnetic moments under pressure", "method": {"name": "r²SCAN, from cells of slightly less and more volume with the shape and atoms relaxed, at 0 K", "program": "dft", "known_error": "In our tests of r²SCAN on three strongly magnetic metals, the net moment's fall with pressure was within 12% of the measured one in two of them, but three times too small in YFe₂, and in 29 crystals whose d ln m/d ln V was 1 or more, another meta-GGA found no magnetic order in half, and typically differed by a factor of two in the rest."}, "notes": ["r²SCAN can give V, Cr or Mn moments that are too large, or that the real metal lacks, and may then make it far too soft. In one test, on ten metals in which a third or more of the atoms were of those elements and had at least 1 μB, three bulk moduli were 24 to 43% below the measured ones, and the rest within 18%.", "The remaining notes are on the crystal's structure and ground state.", "r²SCAN puts the magnetic metals Cr, Fe and Co too low in energy beside many of their compounds, so one that has been made can seem unstable, most of all where that element is among its competing phases.", "r²SCAN can give a metal moments that are too large, or that the real one lacks, and can choose the wrong order."], "values": {"log_moment_slope_with_log_volume": 1.68, "hydrostatic_bulk_modulus_GPa": 124}, "structure": {"cell": {"a": 2.991, "c": 12.269}, "sites": [["Cr", "2g", 0, 0, 0.3367], ["Cr", "2h", "1/3", "2/3", 0.1683], ["Ga", "1a", 0, 0, 0], ["Ge", "1d", "1/3", "2/3", 0.5], ["C", "2i", "2/3", "1/3", 0.2519]], "relaxed_in": "r²SCAN", "starting_structure": "a calculated one, made by putting other elements into a structure from the Materials Project or the Crystallography Open Database and relaxing it with the learned potential PET-OMat"}, "ground_state": {"method": "r²SCAN", "program": "dft", "energy_above_hull_meV_per_atom": 3, "magnetic_order": "ferrimagnetic"}, "notes_on_the_results": {"notes": ["With 2% less and more volume (steps of 0.02 in ln V), and the shape and atoms relaxed, in the same magnetic order, the pressure changes by +2.56 and −2.42 GPa, which is a bulk modulus of 124 GPa. Each 1% of volume changes a by 0.32% and c by 0.36%.", "The integral of the spin density's size, which is 1.21 μB per atom, changes by −3.58% when squeezed and by +3.15% when stretched, so d ln m/d ln V is 1.68. The net moment changes by −0.067 and +0.042 μB per formula unit."]}, "run_times": {"this_property": ["r²SCAN relaxation in a fixed cell, 5 runs (8 atoms, 1,156 k-points, spin-polarised): from 19 s to 30 s (both of those: 3 steps) on 16 vCPUs (AMD EPYC), summing to 2.0 min."]}}